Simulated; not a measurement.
{"formula": "Mg3IrPt2In3", "space_group": "P-62m", "property": "Bader charges", "method": {"name": "r²SCAN, with Bader's analysis of the density", "program": "our DFT code", "known_error": "In our tests on over 100 crystals, our DFT code's and VASP's mean charges of an element differed by 0.01 e in the median, and by about 0.3 e at most, in perchlorates, where our DFT code's match a calculation with all the electrons."}, "notes": ["A Bader charge is not an oxidation state: in a salt it's usually smaller, and in an alloy it also counts how the atoms share the space.", "Our own script averages the atoms' charges, and gives any maximum of the density on a bond between two like atoms of a non-metal or metalloid to those atoms.", "Electrons between the atoms, as in an electride, count as an atom's unless the density has a maximum there.", "The values leave out spin–orbit coupling."], "structure": {"cell": {"a": 7.598, "c": 3.324}, "sites": [["Mg", "3f", 0.3866, 0, 0], ["Ir", "1a", 0, 0, 0], ["Pt", "2d", "1/3", "2/3", 0.5], ["In", "3g", 0.7178, 0, 0.5]], "relaxed_in": "r²SCAN", "starting_structure": "a calculated one from the Alexandria database"}, "values": {"mean_charges_e": {"Mg": 1.6, "Ir": -1.73, "Pt": -1.91, "In": 0.25}, "mean_basin_volumes_Å3": {"Mg": 6.1, "Ir": 26.4, "Pt": 30.4, "In": 20.2}}, "ground_state": {"method": "r²SCAN", "program": "our DFT code", "energy_above_hull_meV_per_atom": 57, "magnetic_order": "none"}, "run_times": {"this_property": ["Our DFT code, r²SCAN single point with Bader charges (9 atoms, 735 k-points): 38 s on 4 vCPUs (AMD EPYC)."]}}